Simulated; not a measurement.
{"formula": "BaSrCu2Ge2", "space_group": "P-3m1", "property": "relaxed structure and formation energy", "method": {"name": "r²SCAN", "program": "dft", "known_error": "On alloys and other crystals with few anions or none in our tests, it missed measured formation enthalpies by 0.05 eV per atom and volumes by 1.5% on average. Its competing phases and elements may have used any of our builds. Put on one zero, their energies agreed within 0.13 meV per atom in nine of ten, but about one magnetic run in fifty ended in another state."}, "notes": ["A learned potential took the relaxation's first steps, and DFT finished it. No distortion of lower symmetry was looked for, except any that an order of spins or orbitals brings, so the crystal may be unstable against one.", "The hull is built from a list of measured and predicted phases of these elements, in the same method. Most of those were relaxed by a learned potential and then loosely by DFT, which in a few left the potential's cell as it was.", "In our tests the cohesive energies of 22 transition metals missed by 0.4 eV per atom on average, and a compound carries its elements' errors in proportion.", "The states at the Fermi level are averaged over about 0.1 eV.", "The formation energy is relative to bcc Ba, fcc Sr (ferromagnetic in r²SCAN, unlike the real metal; the moments lower that metal by about 8 meV per Sr atom), fcc Cu and diamond Ge.", "Our list of phases has no other structure of this formula, so none was compared."], "structure": {"cell": {"a": 4.22, "c": 9.58}, "sites": [["Ba", "1a", 0, 0, 0], ["Sr", "1b", 0, 0, 0.5], ["Cu", "2d", "1/3", "2/3", 0.2623], ["Ge", "2d", "1/3", "2/3", 0.7407]], "relaxed_in": "r²SCAN", "before_relaxation": {"source": "a calculated one from the Alexandria database", "space_group": "P-3m1", "cell": {"a": 4.252, "c": 9.653}, "sites": [["Ba", "1a", 0, 0, 0], ["Sr", "1b", 0, 0, 0.5], ["Cu", "2d", "1/3", "2/3", 0.2639], ["Ge", "2d", "1/3", "2/3", 0.7409]]}}, "values": {"formation_energy_eV_per_atom": -0.434, "energy_above_hull_meV_per_atom": 46, "cohesive_energy_eV_per_atom": 3.66, "band_gap_eV": 0.0, "states_at_fermi_level_per_eV_per_atom": 0.83, "unenhanced_sommerfeld_coefficient_mJ_per_K2_per_mol_of_atoms": 1.97, "density_g_per_cm3": 5.59, "volume_Å3_per_atom": 24.62, "magnetic_order": "none", "dimensions_of_bonding": 3, "is_polar": false, "nearest_neighbours_Å": {"Cu–Ge": 2.44, "Sr–Cu": 3.34, "Ba–Ge": 3.48}, "neighbours": {"Ba": "6 Ge at 3.48 Å, 6 Cu at 3.50 Å and 6 Ba at 4.22 Å", "Sr": "6 Cu at 3.34 Å and 6 Ge at 3.35 Å", "Cu": "3 Ge at 2.44 Å, 3 Sr at 3.34 Å and 3 Ba at 3.50 Å", "Ge": "3 Cu at 2.44 Å, 3 Sr at 3.35 Å and 3 Ba at 3.48 Å"}, "lowest_mixture_of_other_formulas": [{"formula": "BaGe", "space_group": "Cmcm", "share_of_atoms": 0.333, "formation_energy_eV_per_atom": -0.719, "structure_is_from": "the Materials Project"}, {"formula": "SrGe", "space_group": "Cmcm", "share_of_atoms": 0.333, "formation_energy_eV_per_atom": -0.721, "structure_is_from": "the Materials Project"}, {"formula": "Cu", "share_of_atoms": 0.333}], "energy_above_that_mixture_meV_per_atom": 46}, "notes_on_the_results": {"notes": ["No lower state came from starting with parallel or opposed spins. The first, coarse run had moments, which died in the relaxation."]}, "run_times": {"relaxation_and_ground_state": ["The learned potential PET-MAD, first guess at the structure, which DFT may not use (6 atoms): 21 s on 4 vCPUs (AMD EPYC).", "r²SCAN single point, 10 runs: from 8 s (6 atoms, 243 k-points, light settings) to 29 s (12 atoms, 144 k-points, spin-polarised, light settings) on 4 vCPUs (AMD EPYC), summing to 2.7 min.", "r²SCAN single point, 2 runs (12 atoms, 144 k-points, spin-polarised, light settings): 17 to 18 s each on 16 vCPUs (AMD EPYC).", "r²SCAN relaxation, 2 runs (6 atoms): 9 s (576 k-points, 4 steps) and 15 s (300 k-points, spin-polarised, 5 steps) on 16 vCPUs (AMD EPYC).", "r²SCAN single point with band energies (6 atoms, 400 k-points, bands at 192 k-points): 13 s on 4 vCPUs (AMD EPYC).", "Together these used 29 vCPU-minutes."]}}